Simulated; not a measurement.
{"formula": "Zr2Mo2C3", "space_group": "C2/m", "property": "Bader charges", "method": {"name": "r²SCAN, with Bader's analysis of the density", "program": "our DFT code", "known_error": "In our tests on over 100 crystals, our DFT code's and VASP's mean charges of an element differed by 0.01 e in the median, and by about 0.3 e at most, in perchlorates, where our DFT code's match a calculation with all the electrons."}, "notes": ["Sites are numbered by element in the order of the structure's list, and are given only where an element's atoms differ by 0.05 e or more.", "A Bader charge is not an oxidation state: in a salt it's usually smaller, and in an alloy it also counts how the atoms share the space.", "Our own script averages the atoms' charges, and gives any maximum of the density on a bond between two like atoms of a non-metal or metalloid to those atoms.", "Electrons between the atoms, as in an electride, count as an atom's unless the density has a maximum there."], "values": {"mean_charges_e": {"Zr": 1.83, "Mo": 0.85, "C": -1.78}, "charges_of_unlike_sites_e": {"C1": -1.85, "C2": -1.74}, "mean_basin_volumes_Å3": {"Zr": 12.7, "Mo": 15.6, "C": 11.8}}, "structure": {"cell": {"a": 11.017, "b": 3.204, "c": 5.488, "beta": 108.15}, "sites": [["Zr", "4i", 0.385, 0, 0.1559], ["Mo", "4i", 0.1489, 0, 0.3413], ["C", "2a", 0, 0, 0], ["C", "4i", 0.2472, 0, 0.748]], "relaxed_in": "r²SCAN", "starting_structure": "a calculated one from the Open Quantum Materials Database"}, "ground_state": {"method": "r²SCAN", "program": "our DFT code", "energy_above_hull_meV_per_atom": 6, "magnetic_order": "none"}, "run_times": {"this_property": ["Our DFT code, r²SCAN single point with Bader charges (7 atoms, 972 k-points): 33 s on 4 vCPUs (AMD EPYC)."]}}